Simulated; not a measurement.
{"formula": "EuAuSb", "space_group": "P6_3/mmc", "property": "surface energy and work function", "of": {"face": "(0 0 0 1)", "termination": "half a plane of Eu, with AuSb at 2.07 Å beneath it as cut"}, "method": {"name": "r²SCAN+rVV10 on a slab", "program": "dft", "known_error": "In our r²SCAN tests on four faces of Fe and Ni, work functions were 0.25 to 1.0 eV too low, and Fe's mean surface energy matched measurement; other magnets' are untested."}, "notes": ["The slab was started in the crystal's magnetic order, and no other was tried at the face.", "The surface stress is rough: in our test on one face of a metal, it went from 0.8 to 1.9 N/m with the mesh and the thickness.", "The moments are sizes, for each element's outermost atoms, however deep those lie. Each is within a sphere whose radius is about 0.4 of its atom's shortest bond, so a change in that bond at the face changes the value by that alone.", "The cut leaves half of one plane on each side, and a face that ends in a whole plane can have very different values.", "The cut breaks 15.8 Eu–Au (3.41 Å) and 15.8 Eu–Sb (3.41 Å) bonds per nm², for the two new faces together.", "The slab is bare and stoichiometric. A learned potential (PET-OMat) chose its cut and starting positions, from which r²SCAN+rVV10 relaxed it. A reconstruction may have been missed, and no other thickness was tried.", "The values leave out spin–orbit coupling.", "The remaining notes are on the crystal's structure and ground state.", "r²SCAN can make the volume of a compound of divalent Eu 5% too small."], "caution": "The crystal's structure or ground state is in some doubt; see the notes after the results.", "values": {"surface_energy_J_per_m2": 1.0, "work_function_eV": 1.94, "tensile_surface_stress_averaged_over_directions_N_per_m": -0.2, "outer_atoms_move_out_from_slab_middle_A": {"Eu": -0.38}, "moment_within_spheres_of_topmost_atoms_μB": {"Eu": 6.93}, "their_moment_within_spheres_in_the_crystal_μB": {"Eu": 6.89}}, "structure": {"cell": {"a": 4.681, "c": 8.296}, "sites": [["Eu", "2a", 0, 0, 0], ["Au", "2c", "1/3", "2/3", 0.25], ["Sb", "2d", "1/3", "2/3", 0.75]], "relaxed_in": "r²SCAN+rVV10", "starting_structure": "a measured one from the Crystallography Open Database", "slab": {"atoms": 24, "thickness_A": 16.6, "surface_cell": {"a": 4.68, "b": 8.11, "gamma": 90.0}}}, "ground_state": {"method": "r²SCAN+rVV10", "program": "dft", "energy_above_hull_meV_per_atom": 0, "magnetic_order": "ferromagnetic"}, "notes_on_the_results": {"notes": ["The remaining notes are on the crystal's structure and ground state.", "r²SCAN puts europium's filled 4f states too high, which often closes a gap, and then makes its magnetic order unreliable. In that functional the crystal's electrons nearly fill whole bands, so the real one may well be a semiconductor.", "Spin–orbit coupling takes the ground state's density of states at the Fermi level from 0.14 to 0.23 per eV per atom.", "r²SCAN+rVV10 can choose the wrong magnetic order in a metal."]}, "run_times": {"this_property": ["The learned potential PET-OMat, first guess at the structure, which DFT may not use (6 atoms): 9 s on 4 vCPUs (AMD EPYC).", "The learned potential PET-OMat, screening and relaxations of candidate slabs, 3 runs (at most 96 atoms): from 25 s (1 face) to 4.3 min (13 faces) on 16 vCPUs, summing to 5.5 min.", "r²SCAN+rVV10 relaxation in a fixed cell, 4 runs (spin-polarised, cell with vacuum): from 2.3 min (18 atoms, 40 k-points, 6 steps) to 4.3 min (24 atoms, 32 k-points, 6 steps) on 16 vCPUs (Intel Xeon), summing to 13 min.", "r²SCAN+rVV10 single point, 7 runs (spin-polarised): from 61 s (6 atoms, 1,344 k-points) to 2.2 min (18 atoms, 84 k-points, cell with vacuum) on 16 vCPUs, summing to 11 min.", "Together these used 7.8 vCPU-hours.", "These runs were for 4 cuts of its faces together."]}}